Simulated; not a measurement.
{"series": "Core levels of the products of the adsorption of oxidants on Si₀.₅Ge₀.₅(100)-(2×1), with one Cl on each dimer atom", "what_changes": "the oxidant", "about": "These values are gathered from the members' own records, and the series may have further members that aren't given here. A pair of members is compared in the methods that have both. The methods disagree on it if two put it in opposite orders, each by more than any stated margin, and it's otherwise too close to tell if one is within that margin. Signs are counted likewise. A percentage is null where the mean size is within the margin. Agreement between methods doesn't show that they're right.", "quantities": [{"quantity": "O 1s binding energy from the clean face's vacuum level, in eV", "methods_and_checks": ["Plane-wave PAW DFT in VASP 6.6.1, as the difference of total energies with and without a core hole, corrected on a surface for the hole's periodic images. Each functional takes the same structure, which r²SCAN+rVV10 in our DFT code relaxed, mostly from a learned potential's proposal. Each element's binding energies are tied to one measured line, so the functionals' agreement on their size shows little, and it's their changes between members that test them. The runs have a frozen core, and on our test molecules r²SCAN's 2p shifts of Al, Si, P and S were on average 6 to 7% larger than all-electron PySCF's, by up to 0.6 eV, and some metals' were off by as large a share or more. A small shift whose initial- and final-state parts nearly cancel can be off by a larger one. A member with unlike atoms of an element gives the sort that its note names. Unless the quantity names an element, that atom can be of another element from one member to the next, as the one that binds comes first. Outside metals each face has its own zero, its vacuum level, so a change of binding energy between faces includes that of their potentials, and spectra wouldn't show it as it stands. Members can differ in their site and coverage, and their own records have the known errors."], "members": [{"member": "H2O2", "note": "1s of O in OH, bonded to H, and to 2 Si of the surface", "r²SCAN": 538.49, "HSE06": 538.46, "PBEsol": 538.37}, {"member": "O2", "note": "1s of O, bonded to 2 Si of the surface", "r²SCAN": 537.16, "HSE06": 537.1, "PBEsol": 537.12}, {"member": "O3", "note": "1s of O, bonded to 2 Si of the surface; the mean of 1 at 537.13 and 1 at 537.24 in r²SCAN", "r²SCAN": 537.18, "HSE06": 537.13, "PBEsol": 537.14}, {"member": "N2O", "note": "1s of O, bonded to 2 Si of the surface", "r²SCAN": 537.17, "HSE06": 537.12, "PBEsol": 537.12}], "agreement": {"margin": 0.1, "all methods": {"on_each_member's_sign": {"agree": 4, "disagree": 0}, "on_each_pair's_order": {"agree": 3, "disagree": 0, "too_close_to_tell": 3}}, "HSE06 against r²SCAN": {"on_each_member's_sign": {"agree": 4, "disagree": 0}, "on_each_pair's_order": {"agree": 3, "disagree": 0, "too_close_to_tell": 3}, "mean_difference": -0.0475, "mean_absolute_difference_as_percent_of_the_mean_size": 0.0, "mean_absolute_difference_in_changes_between_members_as_percent_of_their_mean_size": 2.2}, "PBEsol against r²SCAN": {"on_each_member's_sign": {"agree": 4, "disagree": 0}, "on_each_pair's_order": {"agree": 3, "disagree": 0, "too_close_to_tell": 3}, "mean_difference": -0.0625, "mean_absolute_difference_as_percent_of_the_mean_size": 0.0, "mean_absolute_difference_in_changes_between_members_as_percent_of_their_mean_size": 6.3}}}, {"quantity": "shift of the named atom's line from the free molecule's, in eV", "methods_and_checks": ["Plane-wave PAW DFT in VASP 6.6.1, as the difference of total energies with and without a core hole, corrected on a surface for the hole's periodic images. Each functional takes the same structure, which r²SCAN+rVV10 in our DFT code relaxed, mostly from a learned potential's proposal. Each element's binding energies are tied to one measured line, so the functionals' agreement on their size shows little, and it's their changes between members that test them. The runs have a frozen core, and on our test molecules r²SCAN's 2p shifts of Al, Si, P and S were on average 6 to 7% larger than all-electron PySCF's, by up to 0.6 eV, and some metals' were off by as large a share or more. A small shift whose initial- and final-state parts nearly cancel can be off by a larger one. A member with unlike atoms of an element gives the sort that its note names. Unless the quantity names an element, that atom can be of another element from one member to the next, as the one that binds comes first. Outside metals each face has its own zero, its vacuum level, so a change of binding energy between faces includes that of their potentials, and spectra wouldn't show it as it stands. Members can differ in their site and coverage, and their own records have the known errors."], "members": [{"member": "H2O2", "note": "1s of O in OH, bonded to H, and to 2 Si of the surface; counted from free H2O2's O bonded to H and O", "r²SCAN": -2.39, "HSE06": -2.43, "PBEsol": -2.6}, {"member": "O3", "note": "1s of O, bonded to 2 Si of the surface; the mean of 1 at -4.62 and 1 at -4.51 in r²SCAN; counted from free O3's O bonded to O", "r²SCAN": -4.57, "HSE06": -4.62, "PBEsol": -4.63}, {"member": "N2O", "note": "1s of O, bonded to 2 Si of the surface; counted from free N2O's O bonded to N", "r²SCAN": -4.64, "HSE06": -4.56, "PBEsol": -4.7}], "agreement": {"margin": 0.1, "all methods": {"on_each_member's_sign": {"agree": 3, "disagree": 0}, "on_each_pair's_order": {"agree": 2, "disagree": 0, "too_close_to_tell": 1}}, "HSE06 against r²SCAN": {"on_each_member's_sign": {"agree": 3, "disagree": 0}, "on_each_pair's_order": {"agree": 2, "disagree": 0, "too_close_to_tell": 1}, "mean_difference": -0.00333, "mean_absolute_difference_as_percent_of_the_mean_size": 1.5, "mean_absolute_difference_in_changes_between_members_as_percent_of_their_mean_size": 5.8}, "PBEsol against r²SCAN": {"on_each_member's_sign": {"agree": 3, "disagree": 0}, "on_each_pair's_order": {"agree": 2, "disagree": 0, "too_close_to_tell": 1}, "mean_difference": -0.11, "mean_absolute_difference_as_percent_of_the_mean_size": 2.8, "mean_absolute_difference_in_changes_between_members_as_percent_of_their_mean_size": 6.7}}}, {"quantity": "shift from the substrate's own line, of a surface atom that the species has changed, in eV", "methods_and_checks": ["Plane-wave PAW DFT in VASP 6.6.1, as the difference of total energies with and without a core hole, corrected on a surface for the hole's periodic images. Each functional takes the same structure, which r²SCAN+rVV10 in our DFT code relaxed, mostly from a learned potential's proposal. Each element's binding energies are tied to one measured line, so the functionals' agreement on their size shows little, and it's their changes between members that test them. The runs have a frozen core, and on our test molecules r²SCAN's 2p shifts of Al, Si, P and S were on average 6 to 7% larger than all-electron PySCF's, by up to 0.6 eV, and some metals' were off by as large a share or more. A small shift whose initial- and final-state parts nearly cancel can be off by a larger one. A member with unlike atoms of an element gives the sort that its note names. Unless the quantity names an element, that atom can be of another element from one member to the next, as the one that binds comes first. Outside metals each face has its own zero, its vacuum level, so a change of binding energy between faces includes that of their potentials, and spectra wouldn't show it as it stands. Members can differ in their site and coverage, and their own records have the known errors."], "members": [{"member": "H2O2", "note": "2p3/2 of surface Si bonded to Cl, Si and Ge, and to 2 O of the species", "r²SCAN": 1.72, "HSE06": 1.72, "PBEsol": 1.54}, {"member": "O2", "note": "2p3/2 of surface Si bonded to Cl and Ge, and to 2 O of the species", "r²SCAN": 2.29, "HSE06": 2.23, "PBEsol": 2.04}, {"member": "O3", "note": "2p3/2 of surface Si bonded to Cl and Ge, and to 2 O of the species", "r²SCAN": 1.98, "HSE06": 1.92, "PBEsol": 1.75}, {"member": "N2O", "note": "2p3/2 of surface Si bonded to Cl and 2 Ge, and to O of the species", "r²SCAN": 1.58, "HSE06": 1.55, "PBEsol": 1.41}], "agreement": {"margin": 0.1, "all methods": {"on_each_member's_sign": {"agree": 4, "disagree": 0}, "on_each_pair's_order": {"agree": 6, "disagree": 0}}, "HSE06 against r²SCAN": {"on_each_member's_sign": {"agree": 4, "disagree": 0}, "on_each_pair's_order": {"agree": 6, "disagree": 0}, "mean_difference": -0.0375, "mean_absolute_difference_as_percent_of_the_mean_size": 2.0, "mean_absolute_difference_in_changes_between_members_as_percent_of_their_mean_size": 8.8}, "PBEsol against r²SCAN": {"on_each_member's_sign": {"agree": 4, "disagree": 0}, "on_each_pair's_order": {"agree": 6, "disagree": 0}, "mean_difference": -0.208, "mean_absolute_difference_as_percent_of_the_mean_size": 11.0, "mean_absolute_difference_in_changes_between_members_as_percent_of_their_mean_size": 12.1}}}]}